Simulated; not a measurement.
{"formula": "ZnSiSb2", "space_group": "I-42d", "property": "vacancy", "of": {"defect": "Zn vacancy", "charge": 0}, "method": {"name": "r²SCAN+rVV10 supercell, relaxed in a fixed cell", "program": "dft", "known_error": "In 25 pure metals the vacancy's energy was 0.3 eV from the measured one on average and up to 1.1 eV off, and five vacancies other than O's in compounds with a gap were 0.2 to 1.1 eV too low; no alloy or metallic compound was checked, and of magnetic compounds only two oxides, whose O vacancies were 0.3 and 0.9 eV too high."}, "notes": ["It is in a supercell of 64 atoms that repeats every 12.1 Å.", "In the compound the chemical potential of Zn is at most its element's, and wherever it is lower, the vacancy costs less by as much.", "This functional tends to spread holes that may really be localised, with a distortion and a deep level, and no starting structure was made to localise a single one.", "Only the neutral defect was calculated, though in a crystal with a gap a charged one may cost less.", "The values leave out spin–orbit coupling.", "The remaining notes are on the crystal's structure and ground state.", "Without spin–orbit coupling, a narrow gap in r²SCAN+rVV10 of a compound of Sb, Te, Hg or Tl can be too wide as well as too narrow.", "With spin–orbit coupling a gap in r²SCAN+rVV10 is usually too narrow, so it needn't be nearer the real one than the gap without."], "caution": "Some of these results are doubtful; see the notes after them.", "structure": {"cell": {"a": 6.038, "c": 11.898}, "sites": [["Zn", "4a", 0, 0, 0], ["Si", "4b", 0, 0, 0.5], ["Sb", "8d", 0.2541, 0.25, 0.125]], "relaxed_in": "r²SCAN+rVV10", "starting_structure": "a calculated one from the Alexandria database"}, "values": {"formation_energy_with_its_atom_put_in_its_element_eV": 1.33, "the_same_with_no_atom_moved_eV": 1.96, "element_as": "hcp Zn (space group P6_3/mmc)", "change_of_net_moment_muB": 0.0}, "ground_state": {"method": "r²SCAN+rVV10", "program": "dft", "energy_above_hull_meV_per_atom": 40, "magnetic_order": "none"}, "notes_on_the_results": {"notes": ["Relaxing moves the nearest atoms: 4 Sb by 0.29 Å inwards.", "The crystal's gap in r²SCAN+rVV10 is 0.83 eV, and the vacancy leaves 2.0 holes in the valence band or near it. Electrons or holes crowd the band of so small a cell, and an estimate of that, 0.30 eV, has been taken off the energy. Even so, the vacancy's energy can lie 0.5 eV from a lone one's.", "A learned potential (PET-OMat) gave DFT its first guess, and found no other low minimum by pushing the atoms around this vacancy. Two further starting structures for DFT had a new bond between two of the vacancy's anions. Those gave no clearly lower form."]}, "run_times": {"this_property": ["The learned potential PET-OMat, relaxations of a supercell with a vacancy (63 atoms, 1 defect position): 39 s on 16 vCPUs (AMD EPYC).", "r²SCAN+rVV10 relaxation in a fixed cell, 4 runs (9 k-points): from 21 s (64 atoms, 4 steps) to 3.5 min (63 atoms, 6 steps) on 16 vCPUs, summing to 5.6 min.", "r²SCAN+rVV10 single point, 8 runs (63 atoms): from 33 s (9 k-points) to 99 s (9 k-points, spin-polarised) on 16 vCPUs (Intel Xeon), summing to 9.6 min.", "r²SCAN+rVV10 single point (8 atoms, 72 k-points): 8 s on 4 vCPUs (Intel Xeon).", "Together these used 4.2 vCPU-hours.", "Its runs, timed or not, include those on the perfect crystal, but not any shared ones behind its element's energy."]}}